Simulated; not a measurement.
{"subject": "a clean grain boundary", "material": "ZrO2 (monoclinic)", "boundary": "(-201) twin boundary", "method": "Plane-wave PAW DFT in our DFT code, at 0 K, without vibrations or spin–orbit coupling. The cell is a periodic bicrystal of 156 atoms, with two equivalent boundaries about 16 Å apart. r²SCAN relaxed its atoms (to 0.01 eV/Å, from a shaken start in place of the program's test for saddles) and its third vector, with the other two held at r²SCAN's bulk lattice. The boundary's energy is the bicrystal's excess over the perfect crystal, on the same k-points in the plane. The work of separation is the energy to part one boundary into two faces in the same repeat, so it has no plastic work and no larger reconstruction. The faces are as the cut leaves them, and may keep part of the boundary. r²SCAN relaxed the faces on a coarser mesh, and their energy is on the bicrystal's. The values in HSE06 and PBEsol are single points on r²SCAN's structures, scaled evenly to each method's own bulk volume. The bicrystal's mesh has 8 k-points (6 in HSE06), a Gaussian smearing of 0.01 eV is extrapolated to none, and the smooth cutoff's middle is 540 eV in r²SCAN, 510 eV in HSE06 and 510 eV in PBEsol. The search for lower electronic states was on for these energies.", "search": "Potentials only proposed the structures. 5,586 trials, many with annealing, varied the grains' slide and the boundary's number of atoms, in one coincidence cell alone, at the crystal's own composition. Most ran on the learned potential NEP89, and the learned potential PET-MAD ranked the best. The first two searches, which were independent, ended on the same energy. r²SCAN relaxed 4 candidates, and this is the lowest that ended soundly, or the simplest within 0.003 J/m² plus 0.7% of it. The cut is the weakest that the potential found among 57 flat and wavy ones.", "lab_check": "Too few measurements could be compared to pass or fail our energies of oxides' boundaries. The mean error of r²SCAN was 0.83 J/m² for 2 loosely measured polycrystals, MgO and Al₂O₃ (45% of their size). Two or three ordered boundaries stood for each.", "our_tests": "These are of samples from all our crystals. Of 62 boundaries searched again, about three times as long and from other seeds, 4 fell by 3 to 5% in energy and no other by over 1%. In 30, grains 1.7 times as thick changed the energy by 1.3% on average (at most 6.5%), and the excess volume by 0.03 Å (10% of its mean). Relaxing 13 again, with no symmetry and the program's own tolerances and test for saddles, left 12 within 0.5%, while one grain of the other transformed. On six, VASP's r²SCAN was within 3% of our DFT code's in the work of separation, and in the energy within 4%, or 0.003 J/m² for a twin of 0.02.", "doubts": ["Its work of separation is an upper bound, as a larger repeat or a further search may find a weaker cut."], "geometry": {"relation": "The upper grain is the lower one turned by 180° about the boundary's normal.", "disorientation_deg": 180, "lower_grain's_directions": {"x": "[010]", "y": "[-10-2]"}, "r²SCAN_lattice_constants_A": [5.153, 5.225, 5.33], "r²SCAN_beta_deg": 99.4, "space_group": "P2₁/c", "in_series": ["twins by 180° about the boundary's normal"]}, "boundary_energy_J_m2": {"r²SCAN": 1.466, "HSE06": 1.409, "PBEsol": 1.403}, "work_of_separation_J_m2": {"r²SCAN": 1.84, "HSE06": 1.66, "PBEsol": 1.7}, "agreement": "The methods agree on the sign of the boundary's energy, and span 4% of r²SCAN's value. The methods agree on the sign of the work of separation, and span 10% of r²SCAN's value.", "r²SCAN_plain_faces": {"about": "r²SCAN relaxed the perfect crystal's slab, 14 Å thick or more and in its smallest repeat, at the flat cut on this plane that the potential found weakest. Where the grains' planes differ, it's the mean of their two slabs. Those faces may be polar, and then lie far above the reconstructed ones that a real crystal would have. The work to those faces is the work of that cleaving less the boundary's energy.", "work_of_cleaving_the_perfect_crystal_J_m2": 3.31, "work_of_separation_to_those_faces_J_m2": 1.84}, "r²SCAN_form": {"about": "A bond joins unlike atoms within 2.83 Å, so any between like atoms go uncounted. An atom is disturbed if its nearest shells, of twelve or more atoms, lie, as a root mean square, over a tenth of the shortest bond from their places in either grain. A hole's radius is the distance from its middle to the nearest nucleus. Counts are for one boundary.", "excess_volume_A3_per_A2": 0.55, "repeat_in_coincidence_cells": 1, "repeat's_area_A2": 57.8, "the_boundary's_plane_is": "a glide plane", "disturbed_atoms_per_nm2": 48.5, "net_bonds_missing_per_nm2": 6.9, "bonds_cut_in_separation_per_nm2": 10.4, "shortest_distances_A": {"bicrystal": {"O–O": 2.47, "O–Zr": 2.02, "Zr–Zr": 3.21}, "bulk": {"O–O": 2.55, "O–Zr": 2.05, "Zr–Zr": 3.35}}, "roomiest_hole's_radius_A": {"bicrystal": 2.25, "bulk": 2.04}}, "r²SCAN_sites": {"about": "The 12 most disturbed of the boundary's unlike sites, and then the bulk's. The bulk's charges and moments are each element's mean.", "columns": ["element", "height_over_the_boundary_A", "in_each_repeat", "bonds", "shortest_bond_A", "mean_bond_A", "voronoi_volume_A3", "bader_charge_e"], "rows": [["Zr", 1.49, 2, 6, 2.03, 2.08, 9.8, 2.66], ["O", 1.24, 2, 3, 2.08, 2.16, 16.0, -1.32], ["O", 1.26, 2, 3, 2.08, 2.1, 15.8, -1.3], ["O", 0.13, 2, 3, 2.08, 2.1, 15.6, -1.33], ["O", 0.74, 2, 3, 2.08, 2.12, 15.5, -1.33], ["O", 1.44, 2, 3, 2.04, 2.05, 12.5, -1.3], ["Zr", 1.71, 2, 6, 2.08, 2.15, 11.2, 2.67], ["Zr", 0.48, 2, 7, 2.04, 2.18, 9.8, 2.65], ["O", 1.78, 2, 4, 2.22, 2.28, 14.5, -1.39], ["O", 3.0, 2, 4, 2.17, 2.26, 14.1, -1.39], ["O", 2.94, 2, 3, 2.03, 2.07, 14.1, -1.32], ["O", 2.39, 2, 4, 2.1, 2.22, 12.3, -1.35], ["Zr", "bulk", null, 7, 2.05, 2.16, 9.4, 2.69], ["O", "bulk", null, 4, 2.15, 2.21, 12.5, -1.34], ["O", "bulk", null, 3, 2.05, 2.09, 13.5, -1.34]]}, "band_edges_eV": {"about": "The bicrystal's levels are of its sampled k-points alone, which can miss their extremes by tenths of an eV, and a level within about 0.05 eV of an edge can't be told from it. The grains' edges are the perfect crystal's, aligned by the potentials at the atoms in their middles, and where the grains differ, the edge nearer to midgap is taken, and their offset alone narrows the cell's gap. A level beyond its edge, or a gap wider than the crystal's, comes from that sampling or the thin grains, and means only that no level was found in the gap there.", "r²SCAN": {"gap": 4.22, "the_perfect_crystal's_gap": 4.15, "highest_filled_level_over_the_valence_edge": -0.04, "lowest_empty_level_over_the_conduction_edge": 0.03}, "HSE06": {"gap": 5.33, "the_perfect_crystal's_gap": 5.29, "highest_filled_level_over_the_valence_edge": -0.04, "lowest_empty_level_over_the_conduction_edge": 0.0}, "PBEsol": {"gap": 3.73, "the_perfect_crystal's_gap": 3.59, "highest_filled_level_over_the_valence_edge": -0.06, "lowest_empty_level_over_the_conduction_edge": 0.09}}, "r²SCAN_other_forms": [{"repeat_in_coincidence_cells": 1, "boundary_energy_J_m2": 1.514, "excess_volume_A3_per_A2": 0.59}, {"repeat_in_coincidence_cells": 1, "boundary_energy_J_m2": 1.549, "excess_volume_A3_per_A2": 0.85}], "r²SCAN_structure": {"about": "The relaxed bicrystal, in Cartesian Å. One boundary lies at z = 16.48, and the other at about 0.", "cell": [[5.225, 0.0, 0.0], [0.0, 11.057, 0.0], [0.0, 0.0, 32.968]], "atoms": ["O 3.72 10.90 0.13", "Zr 2.89 1.74 0.48", "O 1.37 3.13 0.74", "O 3.91 8.31 1.24", "O 1.85 6.74 1.26", "O 3.86 3.25 1.44", "Zr 2.48 4.77 1.49", "Zr 4.85 10.17 1.71", "O 1.27 0.60 1.78", "O 3.97 0.89 2.39", "Zr 0.24 2.53 2.50", "O 0.92 4.54 2.80", "Zr 2.79 7.72 2.88", "O 3.53 5.71 2.94", "O 1.26 9.26 3.00", "O 3.84 9.61 3.47", "Zr 2.36 0.15 3.69", "O 1.79 2.16 3.84", "O 4.41 3.27 4.18", "Zr 5.04 5.36 4.28", "O 1.27 6.94 4.36", "O 3.94 7.33 4.76", "Zr 0.21 8.83 4.94", "O 0.81 10.88 5.00", "O 3.43 0.88 5.32", "Zr 2.84 2.98 5.42", "O 1.38 4.55 5.64", "O 3.89 4.93 6.04", "Zr 2.41 6.48 6.18", "O 1.75 8.55 6.27", "O 4.38 9.62 6.52", "Zr 4.99 0.63 6.62", "O 1.26 2.17 6.83", "O 3.95 2.53 7.21", "Zr 0.22 4.09 7.42", "O 0.85 6.18 7.50", "O 3.46 7.27 7.75", "Zr 2.83 9.34 7.85", "O 1.34 10.88 8.05", "O 3.88 0.18 8.44", "Zr 2.39 1.72 8.63", "O 1.77 3.79 8.73", "O 4.38 4.88 8.98", "Zr 5.01 6.97 9.07", "O 1.27 8.53 9.27", "O 3.97 8.89 9.66", "Zr 0.23 10.43 9.87", "O 0.85 1.44 9.96", "O 3.48 2.51 10.21", "Zr 2.82 4.57 10.31", "O 1.34 6.12 10.45", "O 3.85 6.50 10.84", "Zr 2.39 8.08 11.06", "O 1.80 10.18 11.17", "O 4.41 0.18 11.48", "Zr 5.02 2.23 11.55", "O 1.28 3.73 11.72", "O 3.96 4.12 12.12", "Zr 0.19 5.69 12.21", "O 0.82 7.79 12.31", "O 3.44 8.90 12.65", "Zr 2.87 10.91 12.80", "O 1.39 1.45 13.02", "O 3.97 1.80 13.48", "O 1.69 5.35 13.55", "Zr 2.43 3.34 13.60", "O 4.31 6.52 13.68", "Zr 4.99 8.53 13.98", "O 1.26 10.17 14.09", "O 3.96 10.46 14.71", "Zr 0.38 0.89 14.77", "Zr 2.75 6.29 14.99", "O 1.37 7.81 15.04", "O 3.37 4.31 15.22", "O 1.31 2.74 15.25", "O 3.86 7.93 15.74", "Zr 2.34 9.32 16.00", "O 1.51 0.15 16.35", "O 1.51 5.68 16.62", "Zr 2.34 3.79 16.96", "O 3.86 2.40 17.23", "O 1.31 8.27 17.72", "O 3.37 9.84 17.75", "O 1.37 2.28 17.93", "Zr 2.75 0.76 17.97", "Zr 0.38 6.42 18.20", "O 3.96 4.93 18.26", "O 1.26 4.64 18.88", "Zr 4.99 3.00 18.99", "O 4.31 0.99 19.29", "Zr 2.43 8.86 19.37", "O 1.69 10.87 19.42", "O 3.97 7.33 19.48", "O 1.39 6.98 19.95", "Zr 2.87 5.38 20.17", "O 3.44 3.37 20.32", "O 0.82 2.26 20.66", "Zr 0.19 0.16 20.76", "O 3.96 9.65 20.84", "O 1.28 9.26 21.25", "Zr 5.02 7.76 21.42", "O 4.41 5.71 21.48", "O 1.80 4.65 21.80", "Zr 2.39 2.55 21.90", "O 3.85 0.97 22.12", "O 1.34 0.59 22.52", "Zr 2.82 10.10 22.66", "O 3.48 8.04 22.76", "O 0.85 6.97 23.00", "Zr 0.23 4.90 23.10", "O 3.97 3.36 23.31", "O 1.27 3.00 23.70", "Zr 5.01 1.44 23.90", "O 4.38 10.41 23.98", "O 1.77 9.31 24.24", "Zr 2.39 7.25 24.34", "O 3.88 5.71 24.53", "O 1.34 5.35 24.92", "Zr 2.83 3.81 25.11", "O 3.46 1.74 25.22", "O 0.85 0.65 25.47", "Zr 0.22 9.62 25.55", "O 3.95 8.06 25.75", "O 1.26 7.70 26.14", "Zr 4.99 6.15 26.35", "O 4.38 4.09 26.45", "O 1.75 3.02 26.69", "Zr 2.41 0.96 26.79", "O 3.89 10.46 26.93", "O 1.38 10.08 27.33", "Zr 2.84 8.51 27.55", "O 3.43 6.41 27.65", "O 0.81 5.35 27.97", "Zr 0.21 3.30 28.03", "O 3.94 1.80 28.21", "O 1.27 1.41 28.61", "Zr 5.04 10.89 28.69", "O 4.41 8.80 28.79", "O 1.79 7.69 29.13", "Zr 2.36 5.68 29.28", "O 3.84 4.08 29.50", "O 1.26 3.73 29.97", "O 3.53 0.18 30.03", "Zr 2.79 2.19 30.08", "O 0.92 10.07 30.16", "Zr 0.24 8.06 30.47", "O 3.97 6.42 30.57", "O 1.27 6.13 31.19", "Zr 4.85 4.64 31.25", "Zr 2.48 10.30 31.48", "O 3.86 8.78 31.53", "O 1.85 1.22 31.71", "O 3.91 2.78 31.73", "O 1.37 8.66 32.22", "Zr 2.89 7.27 32.49", "O 3.72 5.37 32.84"]}, "run_times": ["search for the boundary's low forms, on the learned potential NEP89 (in LAMMPS) and the learned potential PET-MAD, 4 runs: 1,561 to 2,156 s each on 16 vCPUs (AMD EPYC, Intel Xeon).", "r²SCAN relaxation of the bulk, in our DFT code (12 atoms): 24 s on 16 vCPUs (AMD EPYC).", "r²SCAN relaxation of one form of the boundary, with single points of it and of the perfect crystal, in our DFT code, 4 runs (144 to 156 atoms): 225 to 296 s each on 16 vCPUs (Intel Xeon).", "r²SCAN single points of the bicrystal and the perfect crystal, in our DFT code (156 atoms): 617 s on 16 vCPUs (Intel Xeon).", "search for the weakest cut, on the learned potential PET-MAD (156 atoms): 287 s on 16 vCPUs (AMD EPYC).", "r²SCAN relaxation and single point of the cleaved cell, in our DFT code, 2 runs (72 to 156 atoms): 21 to 25 s each on one H100.", "HSE06 relaxation of the bulk, in our DFT code (12 atoms): 101 s on 16 vCPUs (AMD EPYC).", "HSE06 single points of the bicrystal and the perfect crystal, in our DFT code (156 atoms): 96 s on one H100.", "HSE06 single point of the cleaved cell, in our DFT code (156 atoms): 99 s on one H100.", "PBEsol relaxation of the bulk, in our DFT code (12 atoms): 20 s on 16 vCPUs (AMD EPYC).", "PBEsol single points of the bicrystal and the perfect crystal, in our DFT code (156 atoms): 18 s on one H100.", "PBEsol single point of the cleaved cell, in our DFT code (156 atoms): 13 s on one H100.", "r²SCAN single points of the bicrystal and the perfect crystal, in our DFT code, 2 runs (144 to 156 atoms): 21 to 34 s each on one H100.", "search for the perfect crystal's weakest flat cut, on the learned potential PET-MAD (72 atoms): 121 s on 8 vCPUs (AMD EPYC)."]}